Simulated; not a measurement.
{"formula": "SrLaFeTiO6", "space_group": "F-43m", "property": "relaxed structure and formation energy", "method": {"name": "r²SCAN+U (U = 2.5 eV on Fe and 1.4 eV on Ti)", "program": "dft", "known_error": "On oxides and halides with a U in our tests, it missed measured formation enthalpies by 0.03 eV per atom and volumes by 1% on average. Its competing phases and elements may have used one too. Put on one zero, their energies agreed within 0.13 meV per atom in nine of ten, but about one magnetic run in fifty ended in another state."}, "notes": ["A learned potential took the relaxation's first steps, and DFT finished it. No distortion of lower symmetry was looked for, except any that an order of spins or orbitals brings, so the crystal may be unstable against one.", "The hull is built from a list of measured and predicted phases of these elements, in the same method. Most of those were relaxed by a learned potential and then loosely by DFT, which in a few left the potential's cell as it was.", "The energies of the metals with a U, and of O₂, F₂ and Cl₂, each have a shift that is fitted to measured formation enthalpies.", "The formation energy is relative to fcc Sr (ferromagnetic in r²SCAN, unlike the real metal; the moments lower that metal by about 8 meV per Sr atom), double hcp La, Fe's fitted energy, Ti's fitted energy and O₂'s fitted energy.", "The relaxed crystal is itself among the listed phases, one from the Materials Project.", "Its gap is called direct or indirect in the zone of the magnetic cell, which is twice as large as the crystal's primitive cell and folds its bands.", "In our tests on oxides, the gap in r²SCAN with a U missed measured ones by 0.5 eV on average, and was about as often too wide as too narrow.", "r²SCAN+U can choose the wrong magnetic order, or give one to a crystal that really has none."], "structure": {"cell": {"a": 7.842}, "sites": [["Sr", "4a", 0, 0, 0], ["La", "4b", 0.5, 0.5, 0.5], ["Fe", "4c", 0.25, 0.25, 0.25], ["Ti", "4d", 0.75, 0.75, 0.75], ["O", "24g", 0.5029, 0.25, 0.25]], "relaxed_in": "r²SCAN+U (U = 2.5 eV on Fe and 1.4 eV on Ti)", "before_relaxation": {"source": "a calculated one from the Materials Project", "space_group": "F-43m", "cell": {"a": 7.898}, "sites": [["Sr", "4a", 0, 0, 0], ["La", "4b", 0.5, 0.5, 0.5], ["Fe", "4c", 0.25, 0.25, 0.25], ["Ti", "4d", 0.75, 0.75, 0.75], ["O", "24g", 0.5028, 0.25, 0.25]]}}, "values": {"formation_energy_eV_per_atom": -3.111, "energy_above_hull_meV_per_atom": 43, "band_gap_eV": 2.5, "gap_is_direct": false, "least_direct_gap_eV": 2.53, "density_g_per_cm3": 5.87, "volume_Å3_per_atom": 12.06, "magnetic_order": "antiferromagnetic", "kind_of_order_is_decided_in_this_method": true, "net_moment_μB_per_formula_unit": 0.0, "dimensions_of_bonding": 3, "is_polar": false, "nearest_neighbours_Å": {"Ti–O": 1.94, "Fe–O": 1.98, "La–O": 2.77, "Sr–O": 2.77}, "neighbours": {"Sr": "12 O at 2.77 Å [SrO₁₂ cuboctahedron]", "La": "12 O at 2.77 Å [LaO₁₂ cuboctahedron]", "Fe": "6 O at 1.98 Å [FeO₆ octahedron]", "Ti": "6 O at 1.94 Å [TiO₆ octahedron]", "O": "1 Ti at 1.94 Å, 1 Fe at 1.98 Å (Ti–O–Fe 180°), 2 Sr at 2.77 Å and 2 La at 2.77 Å"}, "shortest_distances_of_other_pairs_Å": {"Sr–Fe": 3.4, "Sr–Ti": 3.4, "La–Fe": 3.4, "La–Ti": 3.4, "Sr–La": 3.92, "Fe–Ti": 3.92}, "lowest_mixture_of_other_formulas": [{"formula": "LaFeO3", "space_group": "Pnma", "share_of_atoms": 0.5, "formation_energy_eV_per_atom": -2.848, "structure_is_from": "the Materials Project"}, {"formula": "SrTiO3", "space_group": "I4/mcm", "share_of_atoms": 0.5, "formation_energy_eV_per_atom": -3.459, "structure_is_from": "the Materials Project"}], "energy_above_that_mixture_meV_per_atom": 43}, "notes_on_the_results": {"notes": ["Through its 12 O, Sr shares faces with 6 La, 4 Fe and 4 Ti, and corners with 12 Sr. Through its 12 O, La shares faces with 6 Sr, 4 Fe and 4 Ti, and corners with 12 La. Through its 6 O, Fe shares faces with 4 Sr and 4 La, and corners with 6 Ti. Through its 6 O, Ti shares faces with 4 Sr and 4 La, and corners with 6 Fe.", "Learned potentials relaxed some other structures of this formula and put them higher, and DFT didn't calculate them. The nearest is in space group Fmm2, and is estimated to lie about 255 meV per atom higher.", "Occupations of the d shells' natural orbitals, out of 1 for each spin, with U = 2.5 eV on Fe and 1.4 eV on Ti: Fe, majority 1.00 × 3, 0.99 × 2 and minority 0.25 × 2, 0.10 × 3; Ti, 0.30 × 2, 0.18 × 3 in both spins."]}, "run_times": {"relaxation_and_ground_state": ["r²SCAN+U single point, 7 runs (spin-polarised): from 4 s (10 atoms, 4×4×4 k-mesh, light settings) to 75 s (20 atoms, 256 k-points) on 4 vCPUs, summing to 2.2 min.", "r²SCAN+U relaxation (10 atoms, 5×5×5 k-mesh, spin-polarised, 6 steps): 11 s on 4 vCPUs (AMD EPYC 9R45).", "r²SCAN+U single point, 2 runs (10 atoms): 7 s (4×4×4 k-mesh, light settings) and 13 s (5×5×5 k-mesh, spin-polarised) on 4 vCPUs (Intel Xeon).", "r²SCAN+U single point with band energies (20 atoms, 256 k-points, bands at 35 k-points, spin-polarised): 30 s on 16 vCPUs (AMD EPYC).", "r²SCAN+U single point with band energies (20 atoms, 256 k-points, bands at 7 k-points, spin-polarised): 38 s on 4 vCPUs (AMD EPYC 9R45).", "Together these used 21 vCPU-minutes."]}}